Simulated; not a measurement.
{"material": "amorphous SiO₂/largely crystalline HfO₂ with an oxide layer of 50% Rb and 50% Tb", "family": "dipole layers between amorphous silica and largely crystalline hafnia", "design": {"dopant": "Rb", "codopant": "Tb", "share": 50}, "added_cations_1e14_per_cm2": {"Rb": 3.63, "Tb": 3.63}, "method": "Learned potentials made this structure. NEP89 quenched the two films, and PET-MAD relaxed them, and then, with every mass set to 25 u, melted the middle of the stack at 5000 K, held it at 3200 K for 4.5 ps, cooled it to 1400 K in 9 ps and then to 100 K, and relaxed it. r²SCAN in our DFT code at 500 eV (PAW, Γ point, dipole correction) then relaxed it for up to 12 steps, towards 0.12 eV/Å. Atoms tagged 0 stayed where the potentials put them, and those tagged 2 moved as one body. The undoped stacks' and crystalline oxides' values were calculated beforehand in our DFT code, with the same PAW files. A threshold shift is the vacuum step of a blank, which is the same stack with a layer of HfO₂, less this stack's. The learned potential is poor for open 4f shells, so it melted Y in place of Tb, and only the DFT relaxation tells the two apart. There Tb is trivalent, with its 4f electrons held in the core, so their levels are left out of the gap.", "check_against_measurements": "This method missed its check: for six elements, differences between mean shifts were 0.32 V off, where 0.25 was allowed and predicting no change gives 0.44. That supports a large change's direction, and not its size. The other quantities are unchecked. No measured shift was compared for Rb. No measured shift was compared for Tb.", "limits": "There is no silicon channel, gate metal or fixed charge, and the layer was put at the interface by hand. The potentials have no explicit long-range electrostatics. PET-MAD's energies favour large dipoles more than r²SCAN's do, so it probably exaggerates differences between layers. The slab's free faces can set its gap. The melt's height is fixed by an assumed volume for each oxide, which the added thickness mostly repeats.", "note": "This is one small glass. Its step scatters from glass to glass by 0.6 to 1.2 V, depending on the layer, so only the mean of many is a prediction. A state's shares are as our DFT code divides it among the atoms, and another division would give other shares.", "caution": "Some of these results are doubtful; see the notes after them.", "zero_of_the_shifts": "The blank only adds HfO₂ to HfO₂, which should shift nothing, yet its vacuum step lies 0.26 ± 0.05 V from that of the stack with no layer, for an unknown cause. So the zero of these shifts is unsure by about that much, and those from the blank were mostly more negative than the measured ones.", "threshold_shift_of_all_cells_V": {"mean": -1.155, "standard_error": 0.095, "cells": 125, "mean_from_the_stack_with_no_layer": -0.887}, "r2SCAN": {"vacuum_step_hafnia_less_silica_eV": 0.384, "slab_gap_eV": 3.849, "highest_filled_state_shares": {"O": 0.95, "Si": 0.0, "Hf": 0.04, "Tb": 0.0, "Rb": 0.0}, "lowest_empty_state_shares": {"O": 0.69, "Si": 0.22, "Hf": 0.01, "Tb": 0.02, "Rb": 0.06}, "threshold_shift_V": -1.438, "largest_force_left_eV_per_angstrom": 0.97, "dopants": {"Rb": {"effective_coordination_number": 6.09, "oxygen_bond_angstrom": 2.927, "share_of_its_oxygens_on_Si": 0.55, "share_of_its_oxygens_on_Hf": 0.5}, "Tb": {"effective_coordination_number": 5.32, "oxygen_bond_angstrom": 2.245, "share_of_its_oxygens_on_Si": 0.23, "share_of_its_oxygens_on_Hf": 0.77}}, "Si_O_Si_bridges": 45, "oxygens_on_one_Si": 6, "O_O_bonds": 0}, "structure_from_the_learned_potentials": {"cell_angstrom": [10.5, 10.5, 29.0], "elements": "O Si O O O Si Si Si Si O O Si O O Si O O Si O O O Si O O O O O Si Si Si O O O O O Si O Si O Si O O O Si Si O O O Si Si O O Si O Si O O O O O O Si O O Si O O O O O O Si Hf O O Hf O Hf O Hf O O Hf O Hf O O O O O Hf Hf Hf O O Hf O O O Hf O Hf O Hf O O O O Hf Hf Hf Hf O Hf O O O Hf O O O O O Hf O Hf O O O O Hf O O O O Hf O O O O O Hf O O Tb O Rb Rb Rb O Tb Tb O Rb O O O Tb O O", "tags": "0001011010000111101011011110001101000101110000011001111010000110010101112222112111222211111122212211222211112211122221122121221111122111212222111111111111111111", "positions_angstrom": [[9.705, 2.914, 5.126], [5.353, 4.503, 6.537], [2.316, 9.972, 5.65], [6.282, 3.518, 10.371], [0.91, 6.389, 7.466], [9.128, 6.026, 11.96], [5.616, 2.499, 13.808], [0.956, 6.766, 5.867], [1.456, 7.088, 11.495], [6.154, 0.969, 7.732], [7.594, 1.298, 5.564], [10.492, 2.656, 8.276], [0.578, 3.699, 7.18], [7.348, 8.496, 10.159], [4.94, 2.696, 10.823], [1.467, 7.239, 9.877], [1.736, 10.159, 10.281], [9.18, 1.547, 5.902], [5.485, 10.126, 9.882], [6.654, 5.392, 6.157], [1.304, 3.396, 11.43], [1.479, 9.943, 11.885], [1.204, 1.643, 8.654], [10.338, 9.923, 12.123], [8.11, 6.218, 13.168], [5.266, 1.976, 12.219], [9.468, 4.424, 12.0], [7.882, 5.614, 7.163], [3.874, 9.891, 6.187], [2.011, 6.292, 8.652], [0.032, 6.834, 12.206], [6.284, 6.17, 9.778], [5.508, 2.968, 6.02], [2.398, 5.802, 11.819], [10.183, 0.298, 5.553], [0.75, 9.684, 6.116], [4.953, 0.424, 5.484], [7.625, 7.09, 9.485], [9.308, 1.839, 7.501], [2.415, 4.438, 10.914], [9.76, 0.156, 9.689], [3.879, 3.87, 11.134], [0.666, 5.363, 5.044], [6.073, 1.426, 6.166], [3.725, 6.947, 6.349], [9.153, 5.271, 6.318], [5.13, 4.514, 8.158], [2.188, 4.837, 9.353], [10.2, 3.26, 11.184], [10.303, 4.247, 5.859], [4.221, 5.457, 5.892], [9.924, 3.369, 9.6], [0.78, 0.118, 9.064], [7.754, 0.104, 11.479], [6.319, 4.636, 9.229], [3.804, 10.355, 7.751], [9.663, 1.86, 11.753], [2.442, 7.147, 5.413], [4.506, 8.368, 6.112], [0.769, 9.697, 7.749], [0.193, 8.203, 5.65], [6.514, 9.605, 11.018], [5.13, 1.205, 14.617], [7.91, 7.113, 7.813], [4.909, 0.551, 8.701], [2.065, 8.419, 12.192], [7.689, 4.542, 8.384], [4.372, 1.832, 9.574], [3.37, 6.848, 7.946], [2.29, 0.418, 12.822], [8.776, 6.397, 10.399], [9.325, 0.361, 11.235], [0.922, 6.502, 23.518], [0.914, 2.499, 21.949], [0.922, 5.025, 22.134], [4.42, 1.248, 23.53], [9.679, 1.101, 20.08], [6.321, 4.888, 18.562], [2.672, 5.351, 23.95], [2.678, 10.292, 18.7], [4.88, 6.686, 15.017], [6.072, 6.37, 20.003], [6.17, 3.911, 22.424], [6.172, 0.099, 23.956], [0.919, 1.244, 23.529], [7.918, 10.278, 22.135], [7.836, 8.832, 18.317], [2.767, 6.459, 19.947], [4.656, 6.381, 17.787], [9.684, 3.682, 20.241], [4.562, 4.965, 15.862], [6.223, 10.236, 18.417], [7.921, 6.5, 23.52], [4.417, 7.748, 21.942], [0.92, 10.28, 22.128], [9.645, 4.646, 18.174], [2.669, 2.541, 23.904], [7.916, 2.501, 21.944], [6.162, 1.154, 19.992], [1.065, 7.608, 19.797], [6.173, 7.79, 23.897], [7.92, 1.249, 23.528], [4.421, 10.276, 22.141], [2.67, 3.909, 22.428], [7.885, 3.523, 18.294], [4.245, 8.871, 18.295], [4.567, 3.744, 18.211], [4.762, 3.835, 14.202], [6.17, 9.162, 22.425], [9.67, 9.165, 22.414], [4.682, 8.138, 16.407], [0.904, 2.27, 19.815], [6.111, 8.941, 20.211], [4.421, 6.495, 23.525], [2.664, 7.793, 23.895], [9.663, 2.545, 23.906], [7.916, 7.75, 21.935], [4.433, 7.524, 19.806], [2.668, 3.608, 20.266], [9.672, 5.356, 23.948], [4.42, 5.024, 22.135], [7.879, 0.872, 18.12], [9.671, 7.796, 23.885], [4.443, 2.325, 19.762], [4.417, 2.497, 21.945], [2.669, 9.162, 22.42], [1.05, 0.89, 18.168], [2.689, 8.968, 20.318], [6.072, 9.472, 16.454], [4.365, 0.894, 18.222], [7.777, 7.605, 19.829], [9.672, 0.101, 23.946], [6.171, 5.349, 23.948], [9.686, 8.545, 20.233], [7.182, 2.842, 14.002], [7.932, 2.207, 19.804], [2.666, 0.099, 23.949], [6.514, 4.867, 16.468], [7.92, 5.028, 22.132], [0.923, 7.75, 21.931], [6.167, 2.542, 23.899], [9.669, 3.913, 22.429], [6.183, 3.664, 20.272], [1.138, 8.829, 18.229], [4.116, 10.12, 13.664], [5.692, 9.207, 12.326], [0.979, 7.066, 15.607], [7.784, 0.117, 14.697], [5.255, 6.342, 12.395], [0.842, 3.482, 18.197], [2.558, 4.897, 18.445], [7.941, 4.685, 14.862], [8.192, 6.039, 18.68], [1.458, 2.504, 15.653], [2.683, 1.144, 20.152], [3.33, 9.061, 15.369], [0.503, 6.122, 18.605], [9.694, 10.112, 18.541], [2.654, 4.94, 16.257], [9.599, 4.712, 16.174]]}, "structure_after_r2SCAN": {"cell_angstrom": [10.5, 10.5, 29.0], "elements": "O Si O O O Si Si Si Si O O Si O O Si O O Si O O O Si O O O O O Si Si Si O O O O O Si O Si O Si O O O Si Si O O O Si Si O O Si O Si O O O O O O Si O O Si O O O O O O Si Hf O O Hf O Hf O Hf O O Hf O Hf O O O O O Hf Hf Hf O O Hf O O O Hf O Hf O Hf O O O O Hf Hf Hf Hf O Hf O O O Hf O O O O O Hf O Hf O O O O Hf O O O O Hf O O O O O Hf O O Tb O Rb Rb Rb O Tb Tb O Rb O O O Tb O O", "tags": "0001011010000111101011011110001101000101110000011001111010000110010101112222112111222211111122212211222211112211122221122121221111122111212222111111111111111111", "positions_angstrom": [[9.705, 2.914, 5.126], [5.353, 4.503, 6.537], [2.316, 9.972, 5.65], [6.248, 3.515, 10.358], [0.91, 6.389, 7.466], [9.116, 6.046, 11.858], [5.813, 2.402, 13.499], [0.956, 6.766, 5.867], [1.471, 7.069, 11.468], [6.154, 0.969, 7.732], [7.594, 1.298, 5.564], [10.492, 2.656, 8.276], [0.578, 3.699, 7.18], [7.286, 8.471, 10.212], [4.915, 2.65, 10.758], [1.473, 7.253, 9.854], [1.817, 10.216, 10.307], [9.18, 1.547, 5.902], [5.484, 10.132, 9.876], [6.654, 5.392, 6.157], [1.25, 3.448, 11.432], [1.58, 9.927, 11.916], [1.204, 1.643, 8.654], [10.42, 9.909, 12.124], [8.024, 6.316, 12.969], [5.296, 1.77, 12.031], [9.355, 4.415, 11.952], [7.882, 5.614, 7.163], [3.874, 9.891, 6.187], [2.011, 6.292, 8.652], [0.048, 6.775, 12.165], [6.305, 6.164, 9.745], [5.508, 2.968, 6.02], [2.428, 5.795, 11.778], [10.183, 0.298, 5.553], [0.75, 9.684, 6.116], [4.953, 0.424, 5.484], [7.626, 7.115, 9.47], [9.308, 1.839, 7.501], [2.41, 4.422, 10.902], [9.811, 0.116, 9.694], [3.834, 3.776, 11.139], [0.666, 5.363, 5.044], [6.073, 1.426, 6.166], [3.725, 6.947, 6.349], [9.153, 5.271, 6.318], [5.13, 4.514, 8.158], [2.197, 4.832, 9.336], [10.159, 3.262, 11.172], [10.303, 4.247, 5.859], [4.221, 5.457, 5.892], [9.908, 3.377, 9.582], [0.831, 0.107, 9.084], [7.814, 0.09, 11.441], [6.323, 4.63, 9.223], [3.804, 10.355, 7.751], [9.73, 1.832, 11.738], [2.442, 7.147, 5.413], [4.506, 8.368, 6.112], [0.769, 9.697, 7.749], [0.193, 8.203, 5.65], [6.509, 9.655, 11.044], [5.179, 1.428, 14.574], [7.91, 7.113, 7.813], [4.909, 0.551, 8.701], [2.091, 8.375, 12.158], [7.689, 4.542, 8.384], [4.332, 1.848, 9.483], [3.37, 6.848, 7.946], [2.386, 0.319, 12.934], [8.842, 6.424, 10.29], [9.391, 0.331, 11.245], [0.861, 5.883, 22.855], [0.853, 1.88, 21.287], [0.861, 4.406, 21.471], [4.359, 0.629, 22.867], [9.62, 0.458, 19.408], [6.368, 4.26, 17.973], [2.611, 4.732, 23.287], [2.592, 9.705, 17.849], [4.018, 6.362, 14.439], [5.942, 5.821, 19.206], [6.108, 3.292, 21.761], [6.111, -0.52, 23.294], [0.857, 0.626, 22.867], [7.857, 9.659, 21.473], [7.665, 8.201, 17.561], [2.66, 5.835, 19.424], [4.098, 5.946, 17.09], [9.6, 3.034, 19.582], [4.393, 4.621, 15.339], [6.132, 9.694, 17.823], [7.859, 5.882, 22.858], [4.356, 7.129, 21.28], [0.859, 9.661, 21.466], [9.626, 4.069, 17.585], [2.608, 1.922, 23.242], [7.854, 1.882, 21.282], [6.104, 0.55, 19.345], [1.001, 7.023, 19.158], [6.112, 7.172, 23.235], [7.858, 0.63, 22.866], [4.36, 9.657, 21.478], [2.609, 3.29, 21.766], [7.847, 2.913, 17.572], [4.341, 8.386, 17.803], [4.573, 3.265, 17.594], [5.252, 3.902, 13.657], [6.109, 8.544, 21.763], [9.608, 8.546, 21.752], [4.357, 7.723, 15.917], [0.842, 1.618, 19.146], [6.08, 8.369, 19.61], [4.36, 5.876, 22.862], [2.603, 7.175, 23.232], [9.601, 1.926, 23.243], [7.855, 7.132, 21.272], [4.287, 6.933, 19.202], [2.622, 2.973, 19.599], [9.61, 4.737, 23.285], [4.358, 4.406, 21.472], [7.813, 0.278, 17.456], [9.609, 7.177, 23.222], [4.373, 1.743, 19.079], [4.356, 1.878, 21.282], [2.608, 8.543, 21.758], [0.931, 0.287, 17.448], [2.596, 8.386, 19.603], [5.739, 9.075, 15.576], [4.34, 0.384, 17.506], [7.685, 7.055, 19.17], [9.61, -0.518, 23.283], [6.109, 4.73, 23.286], [9.6, 7.96, 19.539], [7.39, 2.53, 13.621], [7.902, 1.604, 19.143], [2.604, -0.52, 23.286], [6.394, 4.844, 15.987], [7.858, 4.409, 21.47], [0.861, 7.131, 21.269], [6.106, 1.923, 23.236], [9.607, 3.294, 21.766], [6.175, 3.032, 19.634], [1.074, 8.197, 17.545], [4.259, 10.136, 13.976], [5.71, 9.303, 12.377], [0.996, 6.453, 15.107], [7.895, -0.112, 14.527], [5.248, 6.507, 12.163], [0.765, 2.862, 17.568], [2.474, 4.296, 17.834], [7.855, 4.502, 14.385], [8.219, 5.39, 18.262], [0.964, 2.02, 14.906], [2.624, 0.524, 19.362], [2.966, 9.067, 15.538], [0.495, 5.527, 17.946], [9.624, 9.478, 17.839], [2.58, 4.043, 15.583], [9.562, 4.336, 15.611]]}, "notes_on_the_results": {"known_limit": "Where our DFT code holds a lanthanide's 4f shell in the core, it uses pslibrary's PAW files with an added f projector. That projector was set by agreement with VASP, so a repeat in VASP isn't wholly independent. "}, "run_times": ["melt and quench of 2 cells with the learned potential PET-MAD, 64 runs (160 atoms): 2,003 to 4,885 s each on 4 vCPUs (AMD EPYC, Intel Xeon).", "r²SCAN relaxation in our DFT code, 125 runs (160 atoms): 117 to 984 s each on 16 vCPUs (AMD EPYC, Intel Xeon).", "HSE06 single point in our DFT code, 4 runs (160 atoms): 508 to 634 s each on 16 vCPUs (AMD EPYC)."]}